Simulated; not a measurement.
{"formula": "Ca2Au2Sn", "space_group": "Immm", "property": "orbital make-up of the electronic states", "method": {"name": "r²SCAN, with Löwdin's projections of the states", "program": "our DFT code", "known_error": "In our tests on 61 crystals, our DFT code and VASP agreed within 0.05 eV on a centre and 1 point on a share nine times in ten, but another choice of orbitals often changes a share by 10 to 60% of itself, and typically moves a centre by 0.1 eV, or by 0.3 for an early metal's d and 0.7 for a metal's p."}, "notes": ["Our DFT code projects the states on free atoms' orbitals, made orthogonal by Löwdin's method, and our own script averages over energy, so counts and shares are approximate.", "A shell's centre is the mean energy of the middle 80% of its filled states, over all its element's atoms, and its marks are the means around their 10% and 90% points. Its count includes its share of the bonds, so a formally empty shell has one too.", "Energies are from the Fermi level, and states are counted down to −12 eV, or −17 for Sn 5s and Sn 5p. A shell may have gaps between its marks, so its centre is a mean and needn't be a level. Weight in a distant band can pull a mark far out, and the centre too.", "Densities of states are of both spins, and are converged to about 5%, except beside narrow peaks and in dips. Those at the Fermi level are averaged over about 0.1 eV, so beside a steep edge they take in its tail.", "The rest of the states lies in shells that aren't named, such as most elements' outer s, or in no orbital, as between the atoms. Most metals' empty p shells aren't projected on, so their neighbours' counts and shares take in part of that weight.", "The empty d shell of Ca is projected on for the shares, and not for the counts.", "The d shell of Ca is wide enough to take in part of the neighbours' states, so its weight at the Fermi level can be too high.", "These states are calculated without spin–orbit coupling, which would split Au 5d and Sn 5p."], "structure": {"cell": {"a": 4.482, "b": 6.396, "c": 8.55}, "sites": [["Ca", "4i", 0, 0, 0.2946], ["Au", "4g", 0, 0.2853, 0], ["Sn", "2b", 0, 0.5, 0.5]], "relaxed_in": "r²SCAN", "starting_structure": "a calculated one from the Alexandria database"}, "values": {"filled_shells": {"Au 5d": {"electrons_per_atom": 9.8, "centre_eV": -4.92, "lower_mark_eV": -5.7, "upper_mark_eV": -3.9}, "Sn 5s": {"electrons_per_atom": 1.7, "centre_eV": -7.33, "lower_mark_eV": -8.8, "upper_mark_eV": -2.6}, "Sn 5p": {"electrons_per_atom": 3.8, "centre_eV": -2.34, "lower_mark_eV": -5.6, "upper_mark_eV": -0.6}}, "states_at_the_fermi_level_per_eV_per_atom": 0.27, "mean_states_per_eV_per_atom_in_ranges_from_the_fermi_level": {"−1.5 to 0 eV": 0.41, "−0.3 to 0 eV": 0.26, "0 to 0.3 eV": 0.28, "0 to 1.5 eV": 0.54}, "shares_at_the_fermi_level_percent": {"Ca 3d": 34, "Sn 5p": 27, "Au 5d": 8, "Sn 5s": 2, "the rest": 29}, "states_at_the_fermi_level_per_eV_per_atom_of_its_element": {"Ca 3d": 0.23, "Au 5d": 0.052, "Sn 5s": 0.028, "Sn 5p": 0.37}}, "ground_state": {"method": "r²SCAN", "program": "our DFT code", "energy_above_hull_meV_per_atom": 27, "magnetic_order": "none"}, "notes_on_the_results": {"notes": ["Within 1.5 eV of the Fermi level the density of states, per eV and atom and averaged over about 0.1 eV, is highest (0.77) at +1.20 eV. Within 1.5 eV of the Fermi level it is lowest (0.24) at −0.30 eV."]}, "run_times": {"this_property": ["Our DFT code, r²SCAN single point with density of states, 2 runs (5 atoms, 10×10×10 k-mesh, 18×18×18 k-mesh for the density of states): 25 to 29 s each on 16 vCPUs (AMD EPYC).", "Of these, the runs added for the analysis of the shells (methods run: r²SCAN) used 6.7 vCPU-minutes.", "Of these, the runs added for the analysis of the Fermi level (methods run: r²SCAN) used 7.7 vCPU-minutes.", "A calculation may also rest on runs that weren't added for it."]}}